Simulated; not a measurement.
{"material": "RuAl(110) on Sn-ended Ti₂SnC(0001) (211 MAX structure)", "family": "metal films on ceramics with which they would react", "design": {"metal": "RuAl(110)", "substrate": "Ti2SnC(0001):Sn"}, "interface": "RuAl(110) on Sn-ended Ti₂SnC(0001) (211 MAX structure)", "metal_structure": "caesium chloride", "model": "A clean film on a clean face, at 0 K. It is strained to a common cell with at least six of its atoms to a layer, and never to a smaller one or a multiple of that, even where the two lattices match, so it usually meets the face at many different sites. The work of adhesion is the work to part them, or twice the metal's surface energy if that is less. The contact angle follows from it by the Young–Dupré equation.", "method": "r²SCAN+rVV10 with PAW at 450 eV, in the DFT code. The learned potential PET-MAD searched for the face's reconstruction and the film's placing, and DFT relaxed the lowest that it found, with the ceramic's lower half held and the film's outer layers rigid. There is no dipole correction. Each material's crystal and surface energy, and an insulator's band edges, were calculated once beforehand, and aren't among this design's timed runs.", "check_against_measurements": {"summary": "This method failed its check. On 45 pairs that would react, changes in the work of adhesion were 1.3 J/m² from those of liquid drops, mostly read at second hand, where 0.45 was allowed and predicting none gives 0.94. Under half of the large changes had the right sign. The drops' works were divided by 0.78, for temperature. A real drop lies on the products of its reaction, while this film lies on the unreacted crystal. The angle was not scored, and the height and any barrier are unchecked.", "properties": {}}, "known_limit": "The work to part is the strained film's, while the metal's surface energy is the unstrained one. The contact angle, the cap on the work of adhesion and any interface energy therefore mix the two, and may be biased where the strain changes the film's area by over 5%, as it does in this cell. The size of that bias wasn't calculated.", "warnings": ["This face's ending names its highest atoms, or an ionic crystal's highest cation, which needn't make up its whole outer plane.", "The film is perfectly ordered, and none of its elements is let gather at a face. Its contact angle is only formal."], "work_of_adhesion_J_per_m2": 2.96, "work_to_part_J_per_m2": 2.96, "work_to_part_before_sides_relax_J_per_m2": 3.39, "work_to_part_by_PET_MAD_J_per_m2": 2.52, "given_back_as_sides_relax_J_per_m2": {"film": 0.3, "ceramic": 0.13}, "contact_angle_degrees": 85, "metal_surface_energy_J_per_m2": 2.7, "ceramic_surface_energy_mean_of_both_faces_J_per_m2": 2.21, "first_layer_above_highest_ceramic_atom_angstrom": 2.4, "first_layer_to_nearest_ceramic_atom": {"Al–Ti": {"least_angstrom": 4.92, "mean_angstrom": 5.06, "film_atoms": 8, "film_atoms_near_the_least": 8, "near_means_within_angstrom": 0.35}, "Al–C": {"least_angstrom": 6.03, "mean_angstrom": 6.15, "film_atoms": 8, "film_atoms_near_the_least": 8, "near_means_within_angstrom": 0.35}, "Al–Sn": {"least_angstrom": 2.77, "mean_angstrom": 2.89, "film_atoms": 8, "film_atoms_near_the_least": 8, "near_means_within_angstrom": 0.35}, "Ru–Ti": {"least_angstrom": 4.48, "mean_angstrom": 4.81, "film_atoms": 8, "film_atoms_near_the_least": 5, "near_means_within_angstrom": 0.35}, "Ru–C": {"least_angstrom": 5.71, "mean_angstrom": 5.87, "film_atoms": 8, "film_atoms_near_the_least": 7, "near_means_within_angstrom": 0.35}, "Ru–Sn": {"least_angstrom": 2.59, "mean_angstrom": 2.66, "film_atoms": 8, "film_atoms_near_the_least": 8, "near_means_within_angstrom": 0.35}}, "in_the_top_angstrom_of_a_cell_of_the_bare_face": "1 Sn", "area_angstrom2": 94.9, "film_principal_strains": [0.0045, -0.058], "angle_as_laid_between_film_shortest_in_plane_bond_and_face_shortest_repeat_degrees": 7.6, "k_mesh": [3, 2, 1], "crystals": ["Ti₂SnC is indexed in P63/mmc, with a = 3.156 Å, c = 13.692 Å, as DFT relaxed it. It started from the Materials Project's entry mp-3871, which PET-MAD relaxed first.", "RuAl is indexed in Pm-3m, with a = 2.977 Å, as DFT relaxed it. It started from the Crystallography Open Database's entry 1527371, which PET-MAD relaxed first."], "structure_relaxed_by_PET_MAD": {"cell_angstrom": [[-1.578, 8.2, 0.0], [-11.046, -2.733, 0.0], [0.0, 0.0, 31.339]], "elements": ["Ti", "Ti", "Ti", "Ti", "Ti", "Ti", "Ti", "Ti", "Ti", "Ti", "Ti", "C", "C", "C", "C", "C", "C", "C", "C", "C", "C", "C", "Ti", "Ti", "Ti", "Ti", "Ti", "Ti", "Ti", "Ti", "Ti", "Ti", "Ti", "Sn", "Sn", "Sn", "Sn", "Sn", "Sn", "Sn", "Sn", "Sn", "Sn", "Sn", "Ti", "Ti", "Ti", "Ti", "Ti", "Ti", "Ti", "Ti", "Ti", "Ti", "Ti", "C", "C", "C", "C", "C", "C", "C", "C", "C", "C", "C", "Ti", "Ti", "Ti", "Ti", "Ti", "Ti", "Ti", "Ti", "Ti", "Ti", "Ti", "Sn", "Sn", "Sn", "Sn", "Sn", "Sn", "Sn", "Sn", "Sn", "Sn", "Sn", "Al", "Al", "Al", "Al", "Al", "Al", "Al", "Al", "Ru", "Ru", "Ru", "Ru", "Ru", "Ru", "Ru", "Ru", "Al", "Al", "Al", "Al", "Al", "Al", "Al", "Al", "Ru", "Ru", "Ru", "Ru", "Ru", "Ru", "Ru", "Ru", "Al", "Al", "Al", "Al", "Al", "Al", "Al", "Al", "Ru", "Ru", "Ru", "Ru", "Ru", "Ru", "Ru", "Ru", "Al", "Al", "Al", "Al", "Al", "Al", "Al", "Al", "Ru", "Ru", "Ru", "Ru", "Ru", "Ru", "Ru", "Ru"], "positions_angstrom": [[-9.468, 1.822, 5.5], [-11.046, 4.556, 5.5], [-6.312, 1.822, 5.5], [-7.89, 4.556, 5.5], [-7.89, -0.911, 5.5], [-3.156, 1.822, 5.5], [-4.734, 4.556, 5.5], [-4.734, -0.911, 5.5], [-11.046, -0.911, 5.5], [-1.578, 4.556, 5.5], [-3.156, 7.289, 5.5], [-9.468, 0.0, 6.545], [-11.046, 2.733, 6.545], [-6.312, 0.0, 6.545], [-7.89, 2.733, 6.545], [-9.468, 5.467, 6.545], [-3.156, 0.0, 6.545], [-4.734, 2.733, 6.545], [-6.312, 5.467, 6.545], [-11.046, -2.733, 6.545], [-1.578, 2.733, 6.545], [-3.156, 5.467, 6.545], [-7.89, 0.912, 7.696], [-9.468, 3.645, 7.696], [-4.734, 0.912, 7.696], [-6.312, 3.645, 7.696], [-7.89, 6.378, 7.696], [-1.578, 0.912, 7.696], [-3.156, 3.645, 7.696], [-4.734, 6.378, 7.696], [-9.468, -1.822, 7.696], [-11.046, 0.912, 7.696], [-1.578, 6.378, 7.696], [-9.468, 1.822, 10.012], [-11.046, 4.556, 10.012], [-6.312, 1.822, 10.012], [-7.89, 4.556, 10.012], [-7.89, -0.911, 10.012], [-3.156, 1.822, 10.012], [-4.734, 4.556, 10.012], [-4.734, -0.911, 10.012], [-11.046, -0.911, 10.012], [-1.578, 4.556, 10.012], [-3.156, 7.289, 10.012], [-7.888, 0.912, 12.336], [-9.461, 3.649, 12.337], [-4.729, 0.926, 12.362], [-6.3, 3.65, 12.356], [-7.886, 6.384, 12.34], [-1.58, 0.907, 12.366], [-3.166, 3.64, 12.362], [-4.725, 6.39, 12.357], [-9.471, -1.829, 12.344], [-11.056, 0.9, 12.336], [-1.577, 6.384, 12.35], [-9.475, -0.012, 13.452], [-11.044, 2.728, 13.447], [-6.316, 0.008, 13.461], [-7.89, 2.738, 13.454], [-9.459, 5.471, 13.463], [-3.148, 0.004, 13.49], [-4.738, 2.741, 13.507], [-6.303, 5.478, 13.468], [0.008, -0.009, 13.486], [-1.586, 2.725, 13.482], [-3.156, 5.475, 13.475], [-9.477, 1.802, 14.544], [-11.011, 4.545, 14.585], [-6.347, 1.825, 14.594], [-7.868, 4.568, 14.581], [-7.896, -0.904, 14.562], [-3.158, 1.815, 14.622], [-4.726, 4.59, 14.602], [-4.743, -0.897, 14.565], [-11.043, -0.923, 14.586], [-1.586, 4.56, 14.55], [-3.137, 7.283, 14.619], [-8.014, 0.939, 17.022], [-9.376, 3.609, 16.852], [-4.877, 0.94, 16.922], [-6.294, 3.738, 16.946], [-7.912, 6.403, 16.939], [-1.466, 0.869, 17.029], [-3.197, 3.623, 16.962], [-4.727, 6.588, 17.04], [-9.419, -1.868, 16.97], [-11.103, 0.908, 16.855], [-1.375, 6.324, 16.997], [-13.305, 3.672, 19.617], [-14.062, 7.816, 19.54], [-16.035, 2.959, 19.62], [-16.775, 7.133, 19.561], [-18.786, 2.316, 19.515], [-19.506, 6.432, 19.584], [-21.524, 1.656, 19.509], [-22.38, 5.738, 19.519], [-12.31, 6.036, 19.248], [-11.534, 2.0, 19.231], [-15.033, 5.38, 19.363], [-14.267, 1.285, 19.501], [-17.716, 4.732, 19.111], [-17.004, 0.618, 19.482], [-20.537, 4.131, 19.123], [-19.751, -0.097, 19.232], [-13.656, 5.73, 21.56], [-12.838, 1.651, 21.58], [-16.422, 5.048, 21.552], [-15.629, 0.952, 21.636], [-19.17, 4.382, 21.5], [-18.413, 0.257, 21.565], [-21.934, 3.695, 21.496], [-21.147, -0.412, 21.487], [-11.867, 4.041, 21.591], [-12.665, 8.12, 21.587], [-14.649, 3.346, 21.649], [-15.42, 7.437, 21.626], [-17.423, 2.672, 21.615], [-18.178, 6.756, 21.62], [-20.166, 1.998, 21.569], [-20.953, 6.069, 21.574], [-13.259, 3.686, 23.734], [-14.048, 7.786, 23.734], [-16.021, 3.002, 23.734], [-16.81, 7.102, 23.734], [-18.783, 2.319, 23.734], [-19.572, 6.419, 23.734], [-21.544, 1.636, 23.734], [-22.333, 5.736, 23.734], [-12.273, 6.077, 23.734], [-11.484, 1.978, 23.734], [-15.035, 5.394, 23.734], [-14.246, 1.294, 23.734], [-17.796, 4.711, 23.734], [-17.007, 0.611, 23.734], [-20.558, 4.027, 23.734], [-19.769, -0.072, 23.734], [-13.654, 5.736, 25.839], [-12.865, 1.636, 25.839], [-16.416, 5.052, 25.839], [-15.626, 0.952, 25.839], [-19.177, 4.369, 25.839], [-18.388, 0.269, 25.839], [-21.939, 3.686, 25.839], [-21.15, -0.414, 25.839], [-11.879, 4.028, 25.839], [-12.668, 8.127, 25.839], [-14.64, 3.344, 25.839], [-15.429, 7.444, 25.839], [-17.402, 2.661, 25.839], [-18.191, 6.761, 25.839], [-20.163, 1.978, 25.839], [-20.952, 6.077, 25.839]]}, "structure_relaxed_by_DFT": {"cell_angstrom": [[-1.578, 8.2, 0.0], [-11.046, -2.733, 0.0], [0.0, 0.0, 31.339]], "elements": ["Ti", "Ti", "Ti", "Ti", "Ti", "Ti", "Ti", "Ti", "Ti", "Ti", "Ti", "C", "C", "C", "C", "C", "C", "C", "C", "C", "C", "C", "Ti", "Ti", "Ti", "Ti", "Ti", "Ti", "Ti", "Ti", "Ti", "Ti", "Ti", "Sn", "Sn", "Sn", "Sn", "Sn", "Sn", "Sn", "Sn", "Sn", "Sn", "Sn", "Ti", "Ti", "Ti", "Ti", "Ti", "Ti", "Ti", "Ti", "Ti", "Ti", "Ti", "C", "C", "C", "C", "C", "C", "C", "C", "C", "C", "C", "Ti", "Ti", "Ti", "Ti", "Ti", "Ti", "Ti", "Ti", "Ti", "Ti", "Ti", "Sn", "Sn", "Sn", "Sn", "Sn", "Sn", "Sn", "Sn", "Sn", "Sn", "Sn", "Al", "Al", "Al", "Al", "Al", "Al", "Al", "Al", "Ru", "Ru", "Ru", "Ru", "Ru", "Ru", "Ru", "Ru", "Al", "Al", "Al", "Al", "Al", "Al", "Al", "Al", "Ru", "Ru", "Ru", "Ru", "Ru", "Ru", "Ru", "Ru", "Al", "Al", "Al", "Al", "Al", "Al", "Al", "Al", "Ru", "Ru", "Ru", "Ru", "Ru", "Ru", "Ru", "Ru", "Al", "Al", "Al", "Al", "Al", "Al", "Al", "Al", "Ru", "Ru", "Ru", "Ru", "Ru", "Ru", "Ru", "Ru"], "positions_angstrom": [[-9.468, 1.822, 5.5], [-11.046, 4.556, 5.5], [-6.312, 1.822, 5.5], [-7.89, 4.556, 5.5], [-7.89, -0.911, 5.5], [-3.156, 1.822, 5.5], [-4.734, 4.556, 5.5], [-4.734, -0.911, 5.5], [-11.046, -0.911, 5.5], [-1.578, 4.556, 5.5], [-3.156, 7.289, 5.5], [-9.468, 0.0, 6.545], [-11.046, 2.733, 6.545], [-6.312, 0.0, 6.545], [-7.89, 2.733, 6.545], [-9.468, 5.467, 6.545], [-3.156, 0.0, 6.545], [-4.734, 2.733, 6.545], [-6.312, 5.467, 6.545], [-11.046, -2.733, 6.545], [-1.578, 2.733, 6.545], [-3.156, 5.467, 6.545], [-7.89, 0.912, 7.696], [-9.468, 3.645, 7.696], [-4.734, 0.912, 7.696], [-6.312, 3.645, 7.696], [-7.89, 6.378, 7.696], [-1.578, 0.912, 7.696], [-3.156, 3.645, 7.696], [-4.734, 6.378, 7.696], [-9.468, -1.822, 7.696], [-11.046, 0.912, 7.696], [-1.578, 6.378, 7.696], [-9.468, 1.822, 10.012], [-11.046, 4.556, 10.012], [-6.312, 1.822, 10.012], [-7.89, 4.556, 10.012], [-7.89, -0.911, 10.012], [-3.156, 1.822, 10.012], [-4.734, 4.556, 10.012], [-4.734, -0.911, 10.012], [-11.046, -0.911, 10.012], [-1.578, 4.556, 10.012], [-3.156, 7.289, 10.012], [-7.901, 0.913, 12.307], [-9.473, 3.657, 12.308], [-4.739, 0.93, 12.334], [-6.31, 3.656, 12.324], [-7.903, 6.389, 12.315], [-1.593, 0.914, 12.34], [-3.172, 3.645, 12.336], [-4.738, 6.395, 12.328], [-9.483, -1.822, 12.32], [-11.068, 0.903, 12.313], [-1.589, 6.391, 12.323], [-9.488, -0.004, 13.426], [-11.054, 2.738, 13.415], [-6.327, 0.016, 13.431], [-7.9, 2.744, 13.416], [-9.474, 5.479, 13.436], [-3.161, 0.015, 13.46], [-4.747, 2.747, 13.471], [-6.318, 5.485, 13.438], [-0.005, -0.0, 13.459], [-1.596, 2.734, 13.458], [-3.167, 5.482, 13.448], [-9.481, 1.818, 14.497], [-11.026, 4.553, 14.545], [-6.353, 1.837, 14.545], [-7.887, 4.57, 14.534], [-7.906, -0.892, 14.534], [-3.173, 1.83, 14.594], [-4.737, 4.592, 14.557], [-4.757, -0.895, 14.525], [-11.053, -0.91, 14.557], [-1.587, 4.57, 14.519], [-3.154, 7.293, 14.574], [-8.007, 0.987, 16.908], [-9.423, 3.617, 16.782], [-4.88, 0.976, 16.853], [-6.347, 3.764, 16.845], [-7.935, 6.432, 16.845], [-1.515, 0.877, 16.946], [-3.226, 3.664, 16.891], [-4.74, 6.597, 16.935], [-9.428, -1.836, 16.878], [-11.108, 0.926, 16.776], [-1.416, 6.358, 16.922], [-13.285, 3.654, 19.563], [-14.048, 7.79, 19.469], [-16.021, 2.942, 19.537], [-16.742, 7.105, 19.5], [-18.758, 2.295, 19.432], [-19.5, 6.394, 19.506], [-21.491, 1.646, 19.442], [-22.374, 5.71, 19.444], [-12.315, 6.0, 19.134], [-11.512, 1.999, 19.16], [-15.016, 5.357, 19.322], [-14.236, 1.277, 19.454], [-17.701, 4.713, 18.987], [-16.973, 0.58, 19.38], [-20.524, 4.08, 19.073], [-19.73, -0.13, 19.145], [-13.632, 5.714, 21.481], [-12.816, 1.64, 21.515], [-16.409, 5.026, 21.471], [-15.617, 0.929, 21.552], [-19.157, 4.358, 21.417], [-18.4, 0.232, 21.469], [-21.92, 3.677, 21.409], [-21.127, -0.428, 21.408], [-11.845, 4.021, 21.509], [-12.653, 8.107, 21.504], [-14.636, 3.323, 21.567], [-15.4, 7.423, 21.549], [-17.405, 2.642, 21.525], [-18.161, 6.742, 21.53], [-20.144, 1.976, 21.488], [-20.94, 6.051, 21.487], [-13.244, 3.672, 23.636], [-14.033, 7.772, 23.636], [-16.005, 2.989, 23.636], [-16.794, 7.089, 23.636], [-18.767, 2.305, 23.636], [-19.556, 6.405, 23.636], [-21.528, 1.622, 23.636], [-22.318, 5.722, 23.636], [-12.257, 6.064, 23.636], [-11.468, 1.964, 23.636], [-15.019, 5.38, 23.636], [-14.23, 1.28, 23.636], [-17.78, 4.697, 23.636], [-16.992, 0.597, 23.636], [-20.542, 4.014, 23.636], [-19.753, -0.086, 23.636], [-13.638, 5.722, 25.741], [-12.849, 1.622, 25.741], [-16.4, 5.039, 25.741], [-15.611, 0.939, 25.741], [-19.161, 4.355, 25.741], [-18.372, 0.255, 25.741], [-21.923, 3.672, 25.741], [-21.134, -0.428, 25.741], [-11.863, 4.014, 25.741], [-12.652, 8.114, 25.741], [-14.624, 3.33, 25.741], [-15.413, 7.43, 25.741], [-17.386, 2.647, 25.741], [-18.175, 6.747, 25.741], [-20.148, 1.964, 25.741], [-20.937, 6.064, 25.741]]}, "notes_on_the_results": {"warnings": ["By PET-MAD's energies of known phases, these two would react, by 0.03 eV an atom. This is their contact before any new phase has grown."]}, "run_times": ["search of a film's placings with PET-MAD (152 atoms): 55 s on 16 vCPUs (AMD EPYC).", "r²SCAN+rVV10 relaxation of a slab, 5 runs (64 to 152 atoms): 57 to 493 s each on 16 vCPUs (Intel Xeon)."]}